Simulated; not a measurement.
{"formula": "LaAs2P3", "space_group": "P2_1/m", "property": "Seebeck coefficient against doping and temperature", "of": {"carriers": "electrons"}, "method": {"name": "Boltzmann equation at a constant relaxation time, on HSE06's bands with spin–orbit coupling, as our own script fitted them to its levels and r²SCAN's", "program": "The DFT code and BoltzTraP2 26.3.1", "known_error": "In our tests on five undoped semimetals at 300 K, it had the wrong sign in two, and missed the measured coefficients by 8 to 79 μV/K, while it gave another, Fe₂VAl, a false gap of about 1 eV. In later tests with the DFT code on ScAs and WSi₂, whose bands overlap by over 1 eV, it had the right signs, and missed their small coefficients by up to 7 μV/K. In our tests on 16 doped crystals with gaps under 1 eV in r²SCAN, it missed 66 measured coefficients by 20 μV/K in the median, and nine in ten by under 70. Our checks add no k-points between the lines that a note describes, so a value can occasionally be off by several times what they show, above all where many bands cross near an edge, as in a supercell."}, "notes": ["Each mass is that of one parabolic band with as many electrons and the same conductivity or Seebeck coefficient. Those are of the electrons alone, and count the undoped crystal's own among them.", "The values without an axis are for grains of all orientations side by side. In so low a symmetry the axes are the conductivity's principal ones, which are found anew at each doping and temperature.", "While one sign of carrier conducts, the coefficient depends on how the relaxation time changes with energy, and not on its length. The second set of values has scattering in proportion to the density of states, which in doped crystals missed measurements by more, nearly always falling short, and sometimes had the wrong sign.", "The highest power factor is sought among the dopings of 10¹⁷ to 10²¹ per cm³ that give the coefficient the carriers' own sign, and leave the Fermi level within 0.5 eV of the gap.", "Doping only moves the Fermi level in the static crystal's bands, which is crude at 10²¹ per cm³. Phonon drag and polarons are left out, and whether the crystal can be so doped or so heated isn't calculated."], "caution": "Some of these results are doubtful; see the notes after them.", "structure": {"cell": {"a": 4.967, "b": 9.854, "c": 5.771, "beta": 107.26}, "sites": [["La", "2e", 0.0807, 0.25, 0.3861], ["As", "4f", 0.2785, 0.5517, 0.3778], ["P", "2e", 0.2837, 0.25, 0.9325], ["P", "4f", 0.3841, 0.593, 0.0219]], "relaxed_in": "r²SCAN", "starting_structure": "a calculated one, made by putting other elements into a structure from the Materials Project or the Crystallography Open Database and relaxing it with the learned potential PET-OMat"}, "values": {"net_doping_per_cm3": [1e+18, 1e+19, 1e+20, 1e+21], "seebeck_coefficient_microvolt_per_K": {"300 K": [-63, -225, -90, -25], "600 K": [-7, -60, -146, -50], "900 K": [-6, -25, -134, -77]}, "seebeck_coefficient_with_scattering_by_density_of_states_microvolt_per_K": {"300 K": [-21, -191, -67, 9], "600 K": [-48, -81, -105, 9], "900 K": [-40, -50, -94, -2]}, "seebeck_coefficient_by_axis_microvolt_per_K": {"best conducting": {"300 K": [-227, -248, -87, -22], "600 K": [-140, -174, -148, -49], "900 K": [141, -133, -166, -77]}, "second": {"300 K": [162, -151, -96, -31], "600 K": [168, 121, -138, -56], "900 K": [-119, 125, -54, -81]}, "third": {"300 K": [-110, -231, -92, -21], "600 K": [-105, -124, -147, -43], "900 K": [-115, -120, -155, -69]}}, "conductivity_over_relaxation_time_1e18_per_ohm_m_s": {"300 K": [0.31, 0.69, 6.2, 45], "600 K": [2.1, 2.2, 6.2, 43], "900 K": [5.0, 5.0, 7.3, 41]}, "conductivity_over_relaxation_time_by_axis_1e18_per_ohm_m_s": {"best conducting": {"300 K": [0.43, 1.3, 12, 75], "600 K": [2.7, 3.1, 11, 72], "900 K": [6.5, 6.8, 12, 69]}, "second": {"300 K": [0.35, 0.44, 3.6, 41], "600 K": [2.6, 2.3, 4.0, 38], "900 K": [6.5, 6.2, 6.0, 35]}, "third": {"300 K": [0.15, 0.35, 3.3, 20], "600 K": [0.92, 1.0, 3.3, 20], "900 K": [2.1, 2.2, 3.6, 19]}}, "undoped_seebeck_coefficient_microvolt_per_K": {"300 K": -3, "600 K": 0, "900 K": -4}, "undoped_seebeck_coefficient_with_scattering_by_density_of_states_microvolt_per_K": {"300 K": 25, "600 K": -44, "900 K": -39}, "undoped_seebeck_coefficient_by_axis_microvolt_per_K": {"best conducting": {"300 K": null, "600 K": -135, "900 K": 142}, "second": {"300 K": null, "600 K": 173, "900 K": -118}, "third": {"300 K": -83, "600 K": -103, "900 K": -114}}, "undoped_conductivity_over_relaxation_time_1e18_per_ohm_m_s": {"300 K": 0.31, "600 K": 2.1, "900 K": 5.0}, "undoped_conductivity_over_relaxation_time_by_axis_1e18_per_ohm_m_s": {"best conducting": {"300 K": 0.39, "600 K": 2.7, "900 K": 6.5}, "second": {"300 K": 0.38, "600 K": 2.6, "900 K": 6.4}, "third": {"300 K": 0.14, "600 K": 0.91, "900 K": 2.0}}, "undoped_carriers_of_each_sign_per_cm3": {"300 K": 2.4e+18, "600 K": 1.8e+19, "900 K": 4.7e+19}, "fermi_level_above_the_conduction_band_bottom_eV": {"300 K": [-0.05, -0.01, 0.09, 0.41], "600 K": [-0.05, -0.03, 0.07, 0.39], "900 K": [-0.04, -0.03, 0.05, 0.37]}, "conductivity_mass_in_electron_masses": {"300 K": [0.45, 0.45, 0.46, 0.62], "600 K": [0.46, 0.46, 0.47, 0.65], "900 K": [0.49, 0.49, 0.5, 0.69]}, "seebeck_mass_in_electron_masses": {"300 K": [0.77, 0.76, 0.68, 0.83], "600 K": [0.72, 0.71, 0.71, 0.85], "900 K": [0.74, 0.74, 0.74, 0.89]}, "highest_power_factor_over_relaxation_time_1e10_W_per_m_K2_s": {"300 K": 5.7, "600 K": 15, "900 K": 27}, "doping_at_that_power_factor_per_cm3": {"300 K": 4e+19, "600 K": 3e+20, "900 K": 5e+20}, "seebeck_coefficient_at_that_power_factor_microvolt_per_K": {"300 K": -145, "600 K": -101, "900 K": -108}, "gap_of_these_bands_eV": 0.09}, "ground_state": {"method": "r²SCAN", "program": "dft", "energy_above_hull_meV_per_atom": 11, "magnetic_order": "none"}, "notes_on_the_results": {"notes": ["The bands are r²SCAN's, corrected by a fit to HSE06's own levels at 43 k-points. Near the edges the fit misses a point that is left out of it by about 5 meV, on average.", "The bands have a gap of 0.09 eV, against an overlap of 0.08 eV in r²SCAN with spin–orbit coupling. A narrow gap or an overlap can change much with the method, and these results with it. HSE06 was made self-consistent on a thin k-mesh, which can widen a narrow gap by about 0.05 eV. HSE06 places f bands only roughly, so these results would be unreliable if the narrow f bands of La lay near a band edge, which this calculation doesn't tell.", "Within 0.3 eV of their bottom, the conduction bands have minima at a point near k = (0, 0.14, 0.5) (2 valleys) and at Γ (one valley, 0.23 eV higher). Here k is in the reciprocal axes of the conventional cell. Valleys with a barrier of under 15 meV between them count as one. Where two bands cross, the interpolation can make the crossing look like a valley.", "The sums count the calculated bands' states within 1.2 eV of the band edges, with BoltzTraP2's limit on the Fermi function's argument (fd._FD_XMAX) set to 60. For the second set, our script finds the mean squared velocity at each energy in bins of 0.005 meV, on up to eight randomly shifted k-meshes.", "BoltzTraP2 interpolated the bands from 2,379 k-points that symmetry leaves distinct, and misses further points near the edges by about 1 meV. The crystal's lattice planes lie up to 9.9 Å apart, so each k-point near a band edge was put on a line of 16 across the zone, at right angles to those planes. As a check, the sums were repeated with lines of half as many, and with a Fourier series that is smoother from one line to the next, and on a coarser mesh of the interpolated bands, each time with other random shifts. That changes the given tables of Seebeck coefficients and conductivities by 3% or less, with a coefficient's size taken as at least 86 μV/K and at most 500. Any that it changes by over 5%, or doesn't give, is null, as is an axis's coefficient wherever its conductivity is. So is any mass or power factor that rests on one, or itself changes by over 10%, or whose best doping isn't settled.", "If the real crystal has a gap, even HSE06 may leave it too narrow or closed, since the structure was relaxed without one, which can move the bonds that set it.", "The undoped crystal's own electrons and holes change the coefficient by 10 μV/K or more up to 10¹⁹ per cm³ at 300 K, up to 10²⁰ at 600 K and up to 10²⁰ at 900 K, and the second set's often at heavier doping and lower temperature too. Those values hang on the gap, and on giving electrons and holes the same relaxation time.", "The undoped values hang on the gap, and the coefficient above all on the assumption that electrons and holes have the same relaxation time. At 300 K the two sets disagree even in its sign, so the bands alone don't settle it.", "The remaining notes are on the crystal's structure and ground state.", "The ground state's bands, in r²SCAN, touch or overlap only slightly, and that functional can close a real gap."]}, "run_times": {"this_property": ["r²SCAN+SOC single point with band energies, 9 runs (12 atoms, 210 k-points): from 26 s (bands at 8 k-points) to 3.5 min (bands at 113 k-points) on 16 vCPUs, summing to 9.9 min.", "Gaussian-process model of a hybrid's correction to the bands, 3 runs: 1 s each on 4 vCPUs (Intel Xeon), summing to 3 s.", "HSE06+SOC single point with band energies, 2 runs (12 atoms, 12 k-points, light settings): 1.8 min (bands at 16 k-points) and 1.8 min (bands at 20 k-points) on 16 vCPUs (AMD EPYC).", "r²SCAN+SOC single point with band energies, 16 runs (12 atoms, 210 k-points): from 57 s to 3.0 min (both of those: bands at 118 k-points) on 16 vCPUs (Intel Xeon), summing to 34 min.", "BoltzTraP2, band interpolation and Boltzmann transport, 4 runs (12 atoms, 6 bands): from 12 s (1,242 irreducible k-points) to 36 s (2,379 irreducible k-points) on 4 vCPUs (AMD EPYC), summing to 1.9 min.", "BoltzTraP2, band interpolation and search for valleys (12 atoms, 6 bands, 500 irreducible k-points): 4 s on 4 vCPUs (AMD EPYC).", "Together these used 13 vCPU-hours."]}}